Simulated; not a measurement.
{"formula": "K2PbO2", "space_group": "P-1", "property": "band gap under pressure", "method": {"name": "r²SCAN, from cells of slightly less and more volume with the shape and atoms relaxed, at 0 K", "program": "dft", "known_error": "In our tests of r²SCAN on nine mostly stiff crystals without moments, the gap's dE/d ln V was on average 1.0 eV from the measured one and its dE/dP 7 meV per GPa, though a soft crystal's error per GPa can be many times that."}, "notes": ["The slopes leave out spin–orbit coupling, which can change them.", "The remaining notes are on the crystal's structure and ground state.", "The gap in r²SCAN is typically 20 to 30% too narrow, by our tests."], "caution": "Some of these results are doubtful; see the notes after them.", "structure": {"cell": {"a": 7.316, "b": 7.525, "c": 9.96, "alpha": 84.86, "beta": 70.05, "gamma": 61.23}, "sites": [["K", "2i", 0.0669, 0.452, 0.1681], ["K", "2i", 0.0793, 0.9269, 0.1736], ["K", "2i", 0.2342, 0.2736, 0.4949], ["K", "2i", 0.3956, 0.568, 0.8617], ["Pb", "2i", 0.2975, 0.7163, 0.475], ["Pb", "2i", 0.3992, 0.0598, 0.8668], ["O", "2i", 0.0568, 0.2176, 0.9857], ["O", "2i", 0.191, 0.5984, 0.3489], ["O", "2i", 0.3369, 0.4801, 0.6306], ["O", "2i", 0.4983, 0.7992, 0.0072]], "relaxed_in": "r²SCAN", "starting_structure": "a calculated one from the Materials Project"}, "values": {"gap_slope_with_pressure_meV_per_GPa": 3.1, "gap_slope_with_log_volume_eV": -0.07, "least_direct_gap_slope_with_log_volume_eV": -0.07, "hydrostatic_bulk_modulus_GPa": 23.4}, "ground_state": {"method": "r²SCAN", "program": "dft", "energy_above_hull_meV_per_atom": 0, "band_gap_eV": 2.22, "band_gap_with_spin_orbit_eV": 2.19, "magnetic_order": "none"}, "notes_on_the_results": {"notes": ["With 2% less and more volume (steps of 0.02 in ln V), and the shape and atoms relaxed, the pressure changes by +0.50 and −0.44 GPa, which is a bulk modulus of 23.4 GPa. Each 1% of volume changes a by 0.18%, b by 0.39% and c by 0.37%, and the angles too.", "The r²SCAN gap changes by +1 meV when squeezed and by −1 meV when stretched, so dE/d ln V is −0.07 eV and dE/dP is 3.1 meV per GPa.", "The gap stays direct, so the least direct gap has nearly the same slope.", "A slope of under 1 eV in the volume is within the method's error, so even its sign is unsure."]}, "run_times": {"this_property": ["r²SCAN relaxation in a fixed cell, 9 runs (20 atoms, 100 k-points): from 19 s (3 steps) to 77 s (5 steps) on 16 vCPUs (AMD EPYC), summing to 6.0 min.", "r²SCAN single point with band energies, 3 runs (20 atoms, bands at 53 k-points): from 14 s to 16 s (both of those: 24 k-points) on 16 vCPUs (AMD EPYC), summing to 44 s.", "Together these used 1.8 vCPU-hours."]}}